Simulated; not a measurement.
{"formula": "Sr2RhPdN", "space_group": "P4/mmm", "property": "relaxed structure and formation energy", "method": {"name": "r²SCAN", "program": "dft", "known_error": "On compounds other than oxides and halides in our tests, it missed measured formation enthalpies by 0.06 eV per atom and volumes by 1.6% on average. Its competing phases and elements may have used any of our builds. Put on one zero, their energies agreed within 0.13 meV per atom in nine of ten, but about one magnetic run in fifty ended in another state."}, "notes": ["A learned potential took the relaxation's first steps, and DFT finished it. No distortion of lower symmetry was looked for, except any that an order of spins or orbitals brings, so the crystal may be unstable against one.", "The hull is built from a list of measured and predicted phases of these elements, in the same method. Most of those were relaxed by a learned potential and then loosely by DFT, which in a few left the potential's cell as it was.", "In our tests the cohesive energies of 22 transition metals missed by 0.4 eV per atom on average, and a compound carries its elements' errors in proportion.", "The states at the Fermi level are averaged over about 0.1 eV.", "Our list of phases has no other structure of this formula, so none was compared."], "structure": {"cell": {"a": 5.369, "c": 3.745}, "sites": [["Sr", "2e", 0, 0.5, 0.5], ["Rh", "1a", 0, 0, 0], ["Pd", "1c", 0.5, 0.5, 0], ["N", "1b", 0, 0, 0.5]], "relaxed_in": "r²SCAN", "before_relaxation": {"source": "a calculated one from the Alexandria database", "space_group": "P4/mmm", "cell": {"a": 5.413, "c": 3.788}, "sites": [["Sr", "2e", 0, 0.5, 0.5], ["Rh", "1a", 0, 0, 0], ["Pd", "1c", 0.5, 0.5, 0], ["N", "1b", 0, 0, 0.5]]}}, "values": {"formation_energy_eV_per_atom": -0.6, "energy_above_hull_meV_per_atom": 37, "cohesive_energy_eV_per_atom": 4.18, "band_gap_eV": 0.0, "states_at_fermi_level_per_eV_per_atom": 0.37, "unenhanced_sommerfeld_coefficient_mJ_per_K2_per_mol_of_atoms": 0.87, "density_g_per_cm3": 6.13, "volume_Å3_per_atom": 21.59, "magnetic_order": "none", "dimensions_of_bonding": 3, "is_polar": false, "nearest_neighbours_Å": {"Rh–N": 1.87, "Sr–N": 2.68, "Sr–Pd": 3.27}, "neighbours": {"Sr": "2 N at 2.68 Å (180° apart), 4 Rh at 3.27 Å and 4 Pd at 3.27 Å", "Rh": "2 N at 1.87 Å (180° apart) and 8 Sr at 3.27 Å", "Pd": "8 Sr at 3.27 Å", "N": "2 Rh at 1.87 Å (180° apart) and 4 Sr at 2.68 Å [NRh₂Sr₄ octahedron]"}, "shortest_distances_of_other_pairs_Å": {"Sr–Sr": 3.74, "Rh–Rh": 3.74, "Pd–Pd": 3.74, "Rh–Pd": 3.8}, "lowest_mixture_of_other_formulas": [{"formula": "SrRhN", "space_group": "P4_2/mmc", "share_of_atoms": 0.6, "formation_energy_eV_per_atom": -0.658, "structure_is_from": "Alexandria"}, {"formula": "SrPd", "space_group": "Cmcm", "share_of_atoms": 0.4, "formation_energy_eV_per_atom": -0.606, "structure_is_from": "the Materials Project"}], "energy_above_that_mixture_meV_per_atom": 37}, "notes_on_the_results": {"notes": ["The formation energy is relative to fcc Sr (ferromagnetic in r²SCAN, unlike the real metal; the moments lower that metal by about 8 meV per Sr atom), fcc Rh, fcc Pd (ferromagnetic in r²SCAN, unlike the real metal; the moments lower that metal by about 10 meV per Pd atom) and N₂ molecules.", "No lower state came from starting with parallel or opposed spins."]}, "run_times": {"relaxation_and_ground_state": ["The learned potential PET-MAD, first guess at the structure, which DFT may not use (5 atoms): 12 s on 4 vCPUs (AMD EPYC).", "r²SCAN single point, 12 runs: from 7 s (5 atoms, 384 k-points, light settings) to 27 s (10 atoms, 160 k-points, spin-polarised, light settings) on 4 vCPUs (AMD EPYC), summing to 2.5 min.", "r²SCAN relaxation, 2 runs (5 atoms, 3 steps): 12 s (350 k-points) and 18 s (784 k-points) on 4 vCPUs (AMD EPYC).", "r²SCAN single point with band energies (5 atoms, 432 k-points, bands at 213 k-points): 15 s on 4 vCPUs (AMD EPYC).", "Together these used 14 vCPU-minutes."]}}